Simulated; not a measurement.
{"formula": "NiGeTe", "space_group": "P2_1/c", "property": "optical response and colour of a metal", "method": {"name": "r²SCAN", "program": "dft", "known_error": "In our tests on 21 metals, its reflectance near 633 nm missed the measured one by 4 percentage points in the median, but by 19 to 28 in copper, TiN and AuAl₂, and in an earlier test by 38 in VN."}, "notes": ["The spectrum is that of independent particles, without local fields or spin–orbit coupling. The free electrons' damping isn't calculated, but taken as 0.1 eV. The transitions between bands are smeared by 0.1 eV, and their lifetimes, which would smooth peaks and dips, are left out.", "A reflectance is a flat surface's at normal incidence, and the colour is that of its mirror reflection in daylight. They and ε are means over polarisations. The film is free-standing and has that mean ε, and the sunlight is AM1.5G. The sphere is far smaller than the wavelength, and a value for a range is a mean over photon energy.", "The lowest plasmon is taken as the first energy at which ε₁ rises through zero with an ε₂ under 2, or under 5 if that zero is sharp. The strongest peak of energy loss can lie far higher. Over 8 eV ε₁ often grazes zero, so the plasmon can be many eV wide, and another zero could have counted. Its energy hasn't been tested against measurement."], "structure": {"cell": {"a": 6.277, "b": 6.08, "c": 6.236, "beta": 106.08}, "sites": [["Ni", "4e", 0.2378, 0.0141, 0.2526], ["Ge", "4e", 0.1279, 0.1413, 0.8732], ["Te", "4e", 0.3447, 0.6311, 0.1557]], "relaxed_in": "r²SCAN", "starting_structure": "a calculated one from the Alexandria database"}, "values": {"unscreened_plasma_energy_of_free_electrons_eV": 2.24, "least_unscreened_plasma_energy_over_polarisations_eV": 2.06, "polarisation_of_plasmon_and_onset": "in the direction in which the crystal conducts best", "lowest_plasmon_eV": 17.82, "interband_onset_eV": null, "reflectance_percent": {"450 nm": 59, "550 nm": 60, "633 nm": 57, "650 nm": 57}, "permittivity_at_633_nm": {"ε1": 11, "ε2": 32}, "interband_ε2": {"0.5 eV": 42, "0.75 eV": 33, "1 eV": 28, "1.25 eV": 32, "1.5 eV": 30, "2 eV": 32, "3 eV": 21, "5 eV": 7.8}, "colour_CIELAB": {"L*": 82, "a*": -2, "b*": 1, "C*": 2}, "sunlight_absorbed_by_an_opaque_piece_percent": 42, "daylight_through_a_10_nm_film_percent": 13, "width_of_hyperbolic_range_eV": 0.0, "absorption_of_a_small_sphere_in_water_um2_per_um3": {"400 to 700 nm": 9.6, "700 to 1350 nm": 3.2}, "mean_interband_ε2_from_800_to_2500_nm": 32}, "ground_state": {"method": "r²SCAN", "program": "dft", "energy_above_hull_meV_per_atom": 33, "magnetic_order": "none"}, "notes_on_the_results": {"notes": ["The free electrons' plasma energy is 2.24 eV (2.4 at 30° from a, 2.3 along b and 2.1 at 47° from c). The plasmon is given for light polarised in the direction in which the crystal conducts best. That polarisation's ε₁ first rises through zero at 0.28 eV, but with an ε₂ of 74 that is too damped to count as a plasmon. The lowest zero that is sharp, or has little loss, is the plasmon at 17.82 eV.", "Up to 8 eV, the mean ε₂ of the transitions between bands has a local peak of 34 at 2.2 eV. For light polarised in the direction in which the crystal conducts best, the ε₂ of the transitions between bands is already over 1 at 0.3 eV, the lowest energy that is looked at, so no onset is given. A clear window, in which it stays under 1 just above the plasmon, is looked for only where the plasmon lies under 5 eV.", "At 633 nm, depending on the polarisation, the reflectance runs from 56 to 58%, a contrast of 2 points.", "The absorption of a small sphere of it in water has no strong, clear peak between 0.5 and 5 eV, but rises to 68 μm² per μm³ by 5 eV. The sphere's plasmon needs ε₁ near −3.5 and a small ε₂.", "From 2.26 eV to 2.44 eV, ε₁ is negative for one polarisation and positive for another, and that is the widest of several such stretches. But to count as hyperbolic it has to be larger in size than ε₂ in both, and no such range is 0.05 eV wide. Within that stretch it comes nearest at 2.33 eV, where ε is −3.2 + 32i at 30° from a and 2.8 + 30i at 14° from c.", "The remaining notes are on the crystal's structure and ground state.", "Another structure of this formula, one built by analogy in space group Pbca, lies 7 meV per atom below the crystal."]}, "run_times": {"this_property": ["r²SCAN single point with independent-particle optics (12 atoms, 240 k-points, 120-point k-mesh for the optics, 185 bands, k·p interpolation between the k-points): 89 s on 16 vCPUs (Intel Xeon)."]}}